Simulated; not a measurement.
{"formula": "InAl3Sb4", "space_group": "P-43m", "property": "point defect", "of": {"defect": "Sb on In's site"}, "method": {"name": "DD-RSH-CAM supercell at one k-point, with the atoms held where r²SCAN+rVV10 left them after a search in PBEsol, and corrected for its size", "program": "Our DFT code for the hybrid's energies, with VASP 6.6.1 for the search and the defect's orbitals, our DFT code for the band gap and the permittivities, and pydefect 0.10.1 for the correction", "known_error": "This sort of defect wasn't checked systematically, but donors' levels deeper than 0.1 eV were 0.4 eV from measured ones on average, and anion vacancies' 0.2 eV. Those checks against measurement, and any on this hybrid's levels in the notes, took its energies from VASP, and weren't repeated with our DFT code's, which are used here."}, "notes": ["Charges from +2 to 0 were calculated, in a supercell of 48 atoms whose images lie 10.8 Å apart. There, at one mean-value k-point, away from Γ, VASP relaxed seven defect structures with PBEsol, and then, with r²SCAN+rVV10, the best at each charge that the defect held. A relaxation stops, often at its first step in the second functional, once it is predicted to gain under 4 meV more in the first or 8 meV in the second, and that gain is counted. One that runs out of steps may have up to 50 meV left. The size correction (after Kumagai and Oba) uses a static permittivity of 12.5.", "Only the nearest neighbours are listed, so longer bonds may be left out.", "The remaining notes are on the crystal's structure and ground state.", "Without spin–orbit coupling, a narrow gap in r²SCAN+rVV10 of a compound of Sb, Te, Hg or Tl can be too wide as well as too narrow.", "With spin–orbit coupling a gap in r²SCAN+rVV10 is usually too narrow, so it needn't be nearer the real one than the gap without."], "caution": "Some of these results are doubtful; see the notes after them.", "values": {"host_band_gap_eV": 1.54, "stable_charges": [2, 1, 0], "further_charges_may_be_stable": true, "transition_levels": [{"charges": "+2/+1", "above_valence_band_eV": 0.6, "below_conduction_band_eV": 0.94}, {"charges": "+1/0", "above_valence_band_eV": 0.95, "below_conduction_band_eV": 0.59}]}, "structure": {"cell": {"a": 6.245}, "sites": [["In", "1a", 0, 0, 0], ["Al", "3c", 0, 0.5, 0.5], ["Sb", "4e", 0.2582, 0.2582, 0.2582]], "relaxed_in": "r²SCAN+rVV10", "starting_structure": "an ordered model of a disordered alloy, made by putting other elements into a structure from the Materials Project or the Crystallography Open Database and relaxing it with the learned potential PET-OMat"}, "ground_state": {"method": "r²SCAN+rVV10", "program": "our DFT code", "energy_above_hull_meV_per_atom": 6, "magnetic_order": "none"}, "notes_on_the_results": {"notes": ["VASP then ran DD-RSH-CAM on three of the defect's structures and on the perfect cell, with the atoms held. Those are the states that were stable in r²SCAN or might become so, and the hybrid hasn't tested any other charge. The valence-band top is the perfect cell's highest level, moved by r²SCAN's step from its k-point to the true top, and the gap of 1.5 eV is DD-RSH-CAM's by our DFT code. These values leave out spin–orbit coupling, which narrows the ground state's gap by 0.21 eV. DD-RSH-CAM's share of exact exchange falls from 100% at short range to 9% at long range, which is the inverse of the crystal's electronic permittivity, and is half way between at 0.4 Å. Our DFT code then ran each of VASP's DD-RSH-CAM supercells again, with its own PAW files, starting from VASP's spins, and sought no other spin. The hybrid's energies and forces, the potentials for its size corrections and the perfect cell's levels are all our DFT code's. VASP's runs give only the shapes and heights of the defect's orbitals, which decide whether a state counts, and the atoms' shares of the spin.", "As the Fermi level rises through the gap, the defect's charge goes from +2 to +1, then 0. (+2/+1) lies 0.60 eV above the valence-band top and 0.94 eV below the conduction-band bottom. (+1/0) lies 0.95 eV above the valence-band top and 0.59 eV below the conduction-band bottom. No negative state was found to be stable in the gap.", "Counting from the valence-band top, the study from r²SCAN+rVV10's energies, in HSE06's gap of 1.5 eV, has (+2/+1) at 0.46 eV; (+1/0) at 0.86 eV. That puts (+2/+1) 1.04 eV and (+1/0) 0.65 eV below HSE06's conduction-band bottom.", "At a charge of +2, it has 4 Sb at 2.83 Å, where In had 4 Sb at 2.79 Å. At a charge of +1, with one unpaired electron and 78% of the atoms' spin on five Sb, it has 4 Sb at 2.88 Å, where In had 4 Sb at 2.79 Å. At a charge of 0, it has 4 Sb at 2.93 Å, where In had 4 Sb at 2.79 Å.", "No run was made at a negative charge, since the search stops where PBEsol shows no level of the defect's own for more electrons, so such a state isn't ruled out."]}, "run_times": {"this_property": ["Our DFT code, r²SCAN DFPT permittivity and Born charges with their ground state (8 atoms, 5×5×5 k-mesh, 7×7×7 k-mesh for the density and further k-points of its own for the field's response): 26 s on 16 vCPUs (AMD EPYC).", "Our DFT code, RPA@r²SCAN dielectric matrix at one q-point with its ground state (8 atoms, 4 k-points, 1,016 empty bands, 150 eV screening cutoff): 16 s on 16 vCPUs (AMD EPYC).", "Our DFT code, DD-RSH-CAM single point (8 atoms, 54 k-points): 23 s on 16 vCPUs (AMD EPYC).", "Our DFT code, r²SCAN single point, 2 runs (8 atoms): 6 s (54 k-points) and 9 s (256 k-points) on 4 vCPUs (AMD EPYC).", "Our DFT code, r²SCAN single point with band energies, 3 runs (8 atoms): from 7 s (54 k-points, bands at 19 k-points) to 7 s (5×5×5 k-mesh, bands at 4 k-points) on 4 vCPUs (AMD EPYC), summing to 21 s.", "Our DFT code, HSE06 single point (8 atoms, 54 k-points): 21 s on 16 vCPUs (AMD EPYC).", "Our DFT code, r²SCAN DFPT Γ-point phonons, permittivity and Born charges with their ground state (8 atoms, 5×5×5 k-mesh, 7×7×7 k-mesh for the density and further k-points of its own for the field's response): 38 s on 16 vCPUs (AMD EPYC).", "pydefect, finite-size charge corrections, 9 runs: 2 to 5 s each on 4 vCPUs (AMD EPYC), summing to 26 s.", "Our DFT code, DD-RSH-CAM single point of a supercell, 4 runs (48 atoms, 1 k-point): from 81 s to 4.7 min on 4 vCPUs (Intel Xeon), summing to 12 min.", "Its runs, timed or not, include those on the perfect crystal, and the semilocal search for the defect's structures."]}}